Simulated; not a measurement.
{"formula": "MgZr2", "space_group": "R-3m", "property": "electron–phonon coupling and superconductivity", "method": {"name": "Harmonic phonons and their coupling to the electrons by linear response in r²SCAN, without spin–orbit coupling, and then the isotropic Eliashberg equations, with an assumed μ* of 0.13, the conventional value (arXiv:cond-mat/9604124), which we take at the phonons' root mean square energy", "program": "dft", "known_error": "In our tests on 39 superconductors it gave 0.3 to 5.5 times the measured transition temperature, and typically 1.3 times, on 20 its λ was typically 1.5 times the value inferred from experiment, and a few metals that hardly superconduct, or don't, got transitions of up to 12 K."}, "notes": ["The mesh of phonons stands for a supercell 12 Å wide. The electrons' smearing of 0.4 eV, with which the phonons were calculated, can hide a weak charge-density wave. For the sums over the Fermi surface, the phonons and their coupling were interpolated onto a much denser mesh.", "Our own script gets the gap at 0 K, which is Δ and not 2Δ, from the isotropic transition by Mitrović's fit, the coherence length from that gap, and the penetration depth from λ and the plasma energy, as means over directions for a crystal without defects.", "The remaining notes are on the crystal's structure and ground state.", "A real form can lie above another if it is made at high pressure or temperature. DFT can also misrank two forms, as r²SCAN puts rutile above anatase, and hcp Co above bcc."], "caution": "The crystal's structure or ground state is in some doubt; see the notes after the results.", "values": {"electron_phonon_coupling_lambda": 0.54, "lambda_by_the_element_that_moves": {"Mg": 0.05, "Zr": 0.49}, "three_lowest_branches_share_of_lambda_percent": 79, "most_strongly_coupled_share_of_the_zone_that_gives_half_of_lambda_percent": 27, "superconducting_temperature_K": 1.3, "superconducting_temperature_at_other_mu_star_K": {"0.10": 2.1, "0.16": 0.74}, "superconducting_temperature_anisotropic_K": 1.3, "superconducting_temperature_by_mcmillans_formula_K": 1.4, "superconducting_temperature_by_allen_and_dynes_formula_K": 1.5, "superconducting_gap_meV": 0.2, "gap_spread_percent": 54, "london_penetration_depth_nm": 71, "coherence_length_nm": 340, "sommerfeld_coefficient_with_phonon_enhancement_mJ_per_K2_per_mol_of_formula_units": 4.8, "states_of_both_spins_at_fermi_level_per_eV_per_atom": 0.44, "plasma_energy_eV": 3.5, "root_mean_square_fermi_speed_1e6_m_per_s": 0.5, "coupling_weighted_logarithmic_mean_phonon_energy_meV": 12, "coupling_weighted_root_mean_square_phonon_energy_meV": 14, "lambda_times_mean_square_phonon_energy_meV2": 100, "phonon_energy_below_which_half_of_lambda_lies_meV": 10, "highest_phonon_energy_meV": 31}, "structure": {"cell": {"a": 3.237, "c": 23.326}, "sites": [["Mg", "3a", 0, 0, 0], ["Zr", "6c", 0, 0, 0.2193]], "relaxed_in": "r²SCAN", "starting_structure": "a calculated one from the Materials Project"}, "ground_state": {"method": "r²SCAN", "program": "dft", "energy_above_hull_meV_per_atom": 57, "magnetic_order": "none"}, "notes_on_the_results": {"notes": ["The anisotropic transition temperature is from equations that let the gap vary over the Fermi surface, and follow the density of states away from the Fermi level. At a quarter of that temperature, the middle 90% of the states at the Fermi level have gaps of 0.15 to 0.25 meV, a spread of 54% of their mean.", "With an eighth of the points on the mesh for the Fermi surface, λ comes out within 1%, and the transition within 0.1 K. The full mesh's density of states is within 3% of the converged one. The phonons' own mesh wasn't refined. The phonons were calculated directly at none of the wavevectors that would double the primitive cell, so an instability there could be missed.", "The remaining notes are on the crystal's structure and ground state.", "Another structure of this formula, one built by analogy in space group I4/mmm, lies 44 meV per atom below the crystal."]}, "run_times": {"this_property": ["r²SCAN single point (3 atoms, 144 k-points): 5 s on 4 vCPUs (AMD EPYC).", "r²SCAN relaxation (3 atoms, 675 k-points, 3 steps): 7 s on 4 vCPUs (AMD EPYC).", "r²SCAN relaxation (3 atoms, 3,267 k-points, 3 steps): 8 s on 16 vCPUs (AMD EPYC).", "r²SCAN DFPT electron–phonon coupling with its ground state, Boltzmann resistivity and Eliashberg equations (3 atoms, 675 k-points, 25-point q-mesh, 12,800-point fine k- and q-mesh): 14 min on 16 vCPUs (AMD EPYC).", "Together these used 3.8 vCPU-hours."]}}